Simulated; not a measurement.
{"formula": "NbVC", "space_group": "P3m1", "property": "optical response and colour of a metal", "method": {"name": "r²SCAN", "program": "dft", "known_error": "In our tests on 21 metals, its reflectance near 633 nm missed the measured one by 4 percentage points in the median, but by 19 to 28 in copper, TiN and AuAl₂, and in an earlier test by 38 in VN."}, "notes": ["The spectrum is that of independent particles, without local fields or spin–orbit coupling. The free electrons' damping isn't calculated, but taken as 0.1 eV. The transitions between bands are smeared by 0.1 eV, and their lifetimes, which would smooth peaks and dips, are left out.", "A reflectance is a flat surface's at normal incidence, and the colour is that of its mirror reflection in daylight. They and ε are means over polarisations. The film is free-standing and has that mean ε, and the sunlight is AM1.5G. The sphere is far smaller than the wavelength, and a value for a range is a mean over photon energy.", "The lowest plasmon is taken as the first energy at which ε₁ rises through zero with an ε₂ under 2, or under 5 if that zero is sharp. The strongest peak of energy loss can lie far higher. Over 8 eV ε₁ often grazes zero, so the plasmon can be many eV wide, and another zero could have counted. Its energy hasn't been tested against measurement."], "values": {"unscreened_plasma_energy_of_free_electrons_eV": 2.82, "least_unscreened_plasma_energy_over_polarisations_eV": 2.74, "polarisation_of_plasmon_and_onset": "none, as they are those of the mean ε", "lowest_plasmon_eV": 19.64, "interband_onset_eV": null, "reflectance_percent": {"450 nm": 54, "550 nm": 55, "633 nm": 54, "650 nm": 54}, "permittivity_at_633_nm": {"ε1": 7.8, "ε2": 26}, "interband_ε2": {"0.5 eV": 69, "0.75 eV": 50, "1 eV": 37, "1.25 eV": 31, "1.5 eV": 29, "2 eV": 26, "3 eV": 21, "5 eV": 10}, "colour_CIELAB": {"L*": 79, "a*": -1, "b*": 1, "C*": 1}, "sunlight_absorbed_by_an_opaque_piece_percent": 43, "daylight_through_a_10_nm_film_percent": 17, "width_of_hyperbolic_range_eV": 0.0, "absorption_of_a_small_sphere_in_water_um2_per_um3": {"400 to 700 nm": 10, "700 to 1350 nm": 4.2}, "mean_interband_ε2_from_800_to_2500_nm": 41}, "structure": {"cell": {"a": 3.017, "c": 4.756}, "sites": [["Nb", "1a", 0, 0, 0], ["V", "1b", "1/3", "2/3", 0.498], ["C", "1c", "2/3", "1/3", 0.7222]], "relaxed_in": "r²SCAN", "starting_structure": "a calculated one from the Alexandria database"}, "ground_state": {"method": "r²SCAN", "program": "dft", "energy_above_hull_meV_per_atom": 74, "magnetic_order": "none"}, "notes_on_the_results": {"notes": ["The DFT code found the electrons' ground state again for the spectrum, with its own PAW datasets, at the structure that an earlier build had relaxed. The spectrum's ε₁ includes, at each photon energy, the part from the empty bands above those that are summed, and from the atoms' cores where their datasets allow that.", "The free electrons' plasma energy is 2.82 eV (2.7 across c and 3.0 along c). The mean ε₁ first rises through zero at 0.34 eV, but with an ε₂ of 100 that is too damped to count as a plasmon. The lowest zero that is sharp, or has little loss, is the plasmon at 19.64 eV.", "The mean ε₂ of the transitions between bands is already over 1 at 0.3 eV, the lowest energy that is looked at, so no onset is given. A clear window, in which it stays under 1 just above the plasmon, is looked for only where the plasmon lies under 5 eV.", "At 633 nm, depending on the polarisation, it reflects 56% across c and 50% along c, a contrast of 6 points.", "The absorption of a small sphere of it in water has no strong, clear peak between 0.5 and 5 eV, but rises to 52 μm² per μm³ by 5 eV. The sphere's plasmon needs ε₁ near −3.5 and a small ε₂.", "From 3.21 eV to 4.40 eV, ε₁ is negative for one polarisation and positive for another, and that is the widest of several such stretches. But to count as hyperbolic it has to be larger in size than ε₂ in both, and no such range is 0.05 eV wide. Within that stretch it comes nearest at 3.68 eV, where ε is −4.0 + 14i across c and 5.5 + 14i along c.", "ε₁ only grazes zero at the plasmon of 19.64 eV, so a small change in ε₁ would remove that crossing. At energies just above the plasmon it stays under 0.01, and it turns negative again at 19.74 eV. Its widest positive stretch after that is from 21.97 eV to the spectrum's end, at 24.00 eV."]}, "run_times": {"this_property": ["r²SCAN single point with independent-particle optics (3 atoms, 1,764 k-points, 24 empty bands, k·p interpolation between the k-points): 21 s on 16 vCPUs (Intel Xeon)."]}}